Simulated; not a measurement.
{"formula": "Na3MoCl6", "space_group": "P-31c", "property": "dielectric response", "method": {"name": "r²SCAN+U+rVV10 (U = 2.7 eV on Mo) finite displacements for the vibrations and the Born charges, by forces and Berry phases, and HSE06 perturbation theory for the electronic permittivity, at 0 K, in its magnetic order", "program": "dft", "known_error": "In our tests of this method on magnetic insulators in which HSE06 gave a value, most of them with a U, the electronic permittivity was typically 5% from the measured one (12 crystals, whose mean errors reached 10%), and the static one typically 7% (15, many measured at room temperature, whose mean errors reached 21%), but no tested crystal had a moment on a 4d or 5d metal."}, "notes": ["Perturbation theory here doesn't take r²SCAN with spin, so the electronic permittivity is HSE06's, on the same structure.", "The indices and the reflectance, at normal incidence, hold well below the gap and above the vibrations, and the polarisability is by Clausius and Mossotti's relation. A single permittivity is a mean over directions, and the single index and the reflectance follow from the mean electronic permittivity. The principal indices are listed lowest first, and the birefringence is their spread.", "Tensors have x along a and y in the plane of a and b, and a Born tensor is that of the atom at its site's listed position, with a row for each direction of the field. An element's sites are numbered in the structure's order.", "The listed frequencies are harmonic, at Γ and transverse, with each degenerate set given once. Stability away from Γ wasn't calculated.", "The remaining notes are on the crystal's structure and ground state.", "r²SCAN+U+rVV10 can choose the wrong magnetic order, or give one to a crystal that really has none."], "caution": "The crystal's structure or ground state is in some doubt; see the notes after the results.", "values": {"static_permittivity": 4.99, "electronic_permittivity": 2.73, "ionic_permittivity": 2.26, "refractive_index": 1.65, "principal_refractive_indices": [1.644, 1.644, 1.666], "birefringence": 0.022, "reflectance_below_the_gap": 0.06, "electronic_polarisability_Å3_per_formula_unit": 21.3, "static_permittivity_tensor": [[4.65, 0, 0], [0, 4.65, 0], [0, 0, 5.67]], "electronic_permittivity_tensor": [[2.7, 0, 0], [0, 2.7, 0], [0, 0, 2.78]], "born_charges_e": [{"site": "Na1", "mean": 1.07, "tensor": [[1.22, 0, 0], [0, 1.22, 0], [0, 0, 0.78]]}, {"site": "Na2", "mean": 1.14, "tensor": [[1.05, 0.1, 0], [-0.1, 1.05, 0], [0, 0, 1.3]]}, {"site": "Mo", "mean": 2.56, "tensor": [[2.52, 0, 0], [0, 2.52, 0], [0, 0, 2.64]]}, {"site": "Cl", "mean": -0.98, "tensor": [[-0.81, -0.29, -0.29], [-0.32, -1.14, -0.34], [-0.32, -0.33, -1.0]]}], "infrared_active_frequencies_cm-1": [64, 69, 123, 129, 139, 140, 175, 178, 179, 195, 208, 257, 287, 294], "permittivity_that_each_adds": [0.14, 0.31, 0.0, 0.12, 0.05, 0.05, 0.01, 0.36, 0.37, 0.09, 0.2, 0.02, 0.38, 0.15], "other_optical_frequencies_cm-1": [45, 48, 93, 95, 104, 117, 127, 128, 133, 141, 143, 164, 165, 182, 186, 188, 202, 217, 217, 255, 286, 290, 292, 325], "highest_polar_longitudinal_frequency_cm-1": 325}, "measured": ["Measured: refractive index 1.662 (single crystal, greatest principal value, grain section value).", "Measured: refractive index 1.646 (single crystal, least principal value, grain section value)."], "structure": {"cell": {"a": 6.79, "c": 12.215}, "sites": [["Na", "2a", 0, 0, 0.25], ["Na", "4f", "1/3", "2/3", 0.5377], ["Mo", "2c", "1/3", "2/3", 0.25], ["Cl", "12i", 0.0464, 0.3658, 0.1298]], "relaxed_in": "r²SCAN+U+rVV10 (U = 2.7 eV on Mo)", "starting_structure": "a measured one from the Crystallography Open Database"}, "ground_state": {"method": "r²SCAN+U+rVV10", "program": "dft", "energy_above_hull_meV_per_atom": 0, "magnetic_order": "ferromagnetic", "kind_of_order_is_decided_in_this_method": false}, "notes_on_the_results": {"notes": ["Of the 2.26 that the ions add to the mean permittivity, 0.38 comes from the vibration at 287 cm⁻¹ (kinetic energy 57% Cl and 41% Mo), 0.37 from that at 179 cm⁻¹ (67% Na and 30% Cl) and 0.36 from that at 178 cm⁻¹ (70% Na and 25% Cl). The lowest vibration that adds 0.1 or more is at 64 cm⁻¹ (80% Cl and 20% Na), and adds 0.14. The polar vibrations' mean frequency, weighted by what each adds and taken over inverse squares, is 124 cm⁻¹.", "The lowest optical vibration's kinetic energy is 71% Cl, 17% Mo and 12% Na, and the highest one's 55% Cl and 42% Mo.", "The structure's symmetry forbids piezoelectricity.", "For comparison, the crystal was relaxed again and calculated wholly in PBEsol, with a U of 4.38 eV on Mo, without dispersion forces. Its volume there is 2.4% larger. Its gap on the k-mesh is then 3.67 eV. That gives a mean electronic permittivity of 2.81 and a static one of 5.50, with the lowest vibration at 42 cm⁻¹. That relaxation, and any run in PBEsol with phonons or Berry phases, count in this record's times, but not in its values.", "The remaining notes are on the crystal's structure and ground state.", "The magnetic order is undecided, since the lowest states are too close to rank with confidence.", "The gap depends on the order: in r²SCAN+U+rVV10 and on the same k-points, another state, with opposed spins and no net moment, has a gap that is 0.19 eV wider.", "The gap in r²SCAN+U+rVV10 may be too narrow, but a U on Mo or W can also open a gap in a crystal that is really a metal."]}, "run_times": {"this_property": ["r²SCAN+U+rVV10 finite-difference Γ-point phonons with their ground state (20 atoms, 32 k-points, spin-polarised): 2.3 min on 16 vCPUs (AMD EPYC).", "r²SCAN+U+rVV10 single point with Berry-phase polarisation (20 atoms, 32 k-points, spin-polarised): 18 s on 4 vCPUs (AMD EPYC).", "r²SCAN+U+rVV10 single point with Berry-phase polarisation, 10 runs (20 atoms, 32 k-points, spin-polarised): 14 to 20 s each on 16 vCPUs (AMD EPYC), summing to 2.9 min.", "HSE06 single point (20 atoms, 12 k-points, spin-polarised): 30 s on 16 vCPUs (AMD EPYC).", "HSE06 DFPT permittivity and Born charges with their ground state (20 atoms, 12 k-points, further k-points of its own for the field's response, spin-polarised): 3.0 min on 32 vCPUs (AMD EPYC).", "PBEsol+U single point, 2 runs (20 atoms, spin-polarised): 15 s (32 k-points) and 19 s (75 k-points) on 4 vCPUs (AMD EPYC).", "PBEsol+U relaxation (20 atoms, 32 k-points, spin-polarised, 6 steps): 15 s on 16 vCPUs (Intel Xeon).", "PBEsol+U single point with band energies, 3 runs (20 atoms, 75 k-points, spin-polarised): from 12 s (bands at 28 k-points) to 14 s (bands at 21 k-points) on 16 vCPUs (AMD EPYC), summing to 39 s.", "PBEsol+U DFPT Γ-point phonons, permittivity and Born charges with their ground state (20 atoms, 32 k-points, further k-points of its own for the field's response, spin-polarised): 87 s on 16 vCPUs (AMD EPYC).", "Together these used 3.8 vCPU-hours."]}}